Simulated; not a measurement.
{"formula": "Sr3As2F", "space_group": "C2/c", "property": "refractive index and optical absorption", "method": {"name": "r²SCAN+rVV10 by independent particles, moved to HSE06's gap, without excitons, local fields, phonons or spin–orbit coupling", "program": "dft", "known_error": "In our tests on 54 crystals with direct gaps over 1.2 eV, it missed the refractive index measured below the gap by 3% on average, while Abbe numbers were about a quarter too high, and absorption near the edge was often only half the measured."}, "notes": ["Local fields, which are strong in a molecule or a molecular ion, would lower the index most along its bonds, and can halve the birefringence.", "The onsets share the error of HSE06's gap. In our tests on 150 semiconductors to which it gave 1 to 4 eV, HSE06 missed the measured gap by 0.3 eV on average, and was up to about 1 eV too narrow in ionic ones.", "Coordinates of k are in the reciprocal axes of the conventional cell.", "The remaining notes are on the crystal's structure and ground state.", "The gap in r²SCAN+rVV10 is typically 20 to 30% too narrow, by our tests."], "caution": "Some of these results are doubtful; see the notes after them.", "values": {"refractive_index_at_long_wavelengths": 2.53, "electronic_permittivity": 6.41, "refractive_index_at_589_nm": 2.89, "refractive_index_at_589_nm_by_polarisation": {"along b": 2.63, "at 38° from c": 2.73, "at 48° from a": 3.27}, "birefringence_at_long_wavelengths": 0.209, "birefringence_at_589_nm": 0.64, "abbe_number": null, "onset_of_direct_absorption_at_1_per_μm_eV": 1.67, "onset_above_band_gap_eV": 0.11, "onset_of_direct_absorption_at_10_per_μm_eV": 2.58, "direct_absorption_at_589_nm_per_μm": 3.8, "efficiency_of_an_ideal_solar_cell_0.5_μm_thick_by_direct_absorption_percent": 26.4}, "structure": {"cell": {"a": 6.372, "b": 14.42, "c": 14.67, "beta": 99.73}, "sites": [["Sr", "4e", 0, -0.0004, 0.25], ["Sr", "4e", 0, 0.6099, 0.25], ["Sr", "8f", 0.181, 0.3146, 0.3735], ["Sr", "8f", 0.2404, 0.0882, 0.0174], ["As", "8f", 0.1535, 0.1972, 0.8199], ["As", "8f", 0.2391, 0.105, 0.425], ["F", "8f", 0.2139, 0.4942, 0.3393]], "relaxed_in": "r²SCAN+rVV10", "starting_structure": "a calculated one from the Alexandria database"}, "ground_state": {"method": "r²SCAN+rVV10", "program": "dft", "energy_above_hull_meV_per_atom": 82, "magnetic_order": "none"}, "notes_on_the_results": {"notes": ["Every transition is moved up by 0.42 eV, which makes the least direct gap 1.67 eV, as in HSE06. The band gap in HSE06 is 1.56 eV, and without phonons nothing is absorbed between the two.", "The transition across r²SCAN+rVV10's least direct gap, at a point near k = (0.21, 0, −0.32), is weak: its Kane energy 2|p|²/m is 0.26 eV, as a mean over polarisations. The first transition at that point whose mean Kane energy is 1 eV or more lies 1.66 eV higher.", "Some polarisation reaches 1 per μm at 1.67 eV, and at 1.90 eV all of them do, a spread of 0.23 eV. The first polarisation lies along b and the last perpendicular to the ab plane, 90° apart.", "Up to 9 eV, the mean ε₂, smoothed by 0.1 eV, has peaks of 8.4 at 4.0 eV and 9.3 at 4.5 eV.", "Light of 589 nm lies above the direct gap, so the index there is the real part of a complex one, which we haven't tested and which can change fast with the wavelength. The mean index rises by 0.1833 from 656 to 486 nm, for an Abbe number of 10.3, which doesn't count, since the crystal absorbs at or near those wavelengths.", "Sunlight (AM1.5G) offers 26.7 mA/cm² above the band gap of 1.56 eV, of which a film 500 nm thick on a mirror, with no reflection at its front, absorbs 22.7 by direct transitions. With only the radiative loss of a perfect absorber with that gap, a film's efficiency would be 26.4%."]}, "run_times": {"this_property": ["HSE06 single point with band energies (24 atoms, 24 k-points, bands at 6 k-points): 44 s on 32 vCPUs (Intel Xeon).", "r²SCAN+rVV10 single point with independent-particle optics (24 atoms, 30 k-points, 312 bands, k·p interpolation between the k-points): 88 s on 16 vCPUs (Intel Xeon).", "r²SCAN+rVV10 single point with independent-particle optics (24 atoms, 30 k-points, 1 k-point for the optics, 97 empty bands): 24 s on 16 vCPUs (AMD EPYC).", "Together these used 53 vCPU-minutes."]}}